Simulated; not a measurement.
{"formula": "Sc4O", "space_group": "Cmce", "property": "relaxed structure and formation energy", "method": {"name": "r²SCAN", "program": "dft", "known_error": "On compounds other than oxides and halides in our tests, it missed measured formation enthalpies by 0.06 eV per atom and volumes by 1.6% on average. Its competing phases and elements may have used one too. Put on one zero, their energies agreed within 0.13 meV per atom in nine of ten, but about one magnetic run in fifty ended in another state."}, "notes": ["A learned potential took the relaxation's first steps, and DFT finished it. No distortion of lower symmetry was looked for, except any that an order of spins or orbitals brings, so the crystal may be unstable against one.", "The hull is built from a list of measured and predicted phases of these elements, in the same method. Most of those were relaxed by a learned potential and then loosely by DFT, which in a few left the potential's cell as it was.", "In our tests the cohesive energies of 22 transition metals missed by 0.4 eV per atom on average, and a compound carries its elements' errors in proportion.", "The states at the Fermi level are averaged over about 0.1 eV.", "A label such as Sc1 counts that element's sites, in the structure's order.", "The formation energy is relative to hcp Sc (ferromagnetic in r²SCAN, unlike the real metal; the moments lower it by about 40 meV per atom) and O₂ molecules.", "Our list of phases has no other structure of this formula, so none was compared.", "r²SCAN can give a metal moments that are too large, or that the real one lacks, and can choose the wrong order."], "caution": "Some of these results are doubtful; see the notes after them.", "values": {"formation_energy_eV_per_atom": -1.266, "energy_above_hull_meV_per_atom": 20, "cohesive_energy_eV_per_atom": 5.06, "band_gap_eV": 0.0, "states_at_fermi_level_per_eV_per_atom": 0.79, "unenhanced_sommerfeld_coefficient_mJ_per_K2_per_mol_of_atoms": 1.87, "density_g_per_cm3": 3.36, "volume_Å3_per_atom": 19.35, "magnetic_order": "ferromagnetic", "kind_of_order_is_decided_in_this_method": false, "net_moment_μB_per_formula_unit": 2.52, "dimensions_of_bonding": 3, "is_polar": false, "nearest_neighbours_Å": {"Sc–O": 2.23}, "neighbours": {"Sc1": "2 O at 2.23 Å (138° apart) and 12 Sc at 3.10 to 3.43 Å", "Sc2": "1 O at 2.24 Å and 12 Sc at 3.16 to 3.43 Å", "O": "6 Sc (4 at 2.23 and 2 at 2.24 Å) [OSc₆ octahedron]"}, "lowest_mixture_of_other_formulas": [{"formula": "Sc", "share_of_atoms": 0.667}, {"formula": "Sc2O3", "space_group": "Ia-3", "share_of_atoms": 0.333, "formation_energy_eV_per_atom": -3.857, "structure_is_from": "the Materials Project"}], "energy_above_that_mixture_meV_per_atom": 20}, "structure": {"cell": {"a": 6.4, "b": 11.4, "c": 5.305}, "sites": [["Sc", "8e", 0.25, 0.0706, 0.25], ["Sc", "8f", 0, 0.1681, 0.7818], ["O", "4a", 0, 0, 0]], "relaxed_in": "r²SCAN", "before_relaxation": {"source": "a calculated one from the Alexandria database", "space_group": "Cmce", "cell": {"a": 6.484, "b": 11.452, "c": 5.243}, "sites": [["Sc", "8e", 0.25, 0.073, 0.25], ["Sc", "8f", 0, 0.1652, 0.7701], ["O", "4a", 0, 0, 0]]}}, "notes_on_the_results": {"notes": ["The relaxed crystal is itself among the listed phases, one from Alexandria.", "The magnetic order is undecided, since the lowest states are too close to rank with confidence."]}, "run_times": {"relaxation_and_ground_state": ["The learned potential PET-MAD, first guess at the structure, which DFT may not use (10 atoms): 12 s on 4 vCPUs (AMD EPYC).", "r²SCAN single point, 7 runs (10 atoms): from 10 s (160 k-points, light settings) to 43 s (160 k-points, spin-polarised, light settings) on 4 vCPUs (AMD EPYC), summing to 2.3 min.", "r²SCAN single point, 15 runs (spin-polarised): from 10 s (20 atoms, 80 k-points, light settings) to 30 s (10 atoms, 160 k-points, light settings) on 16 vCPUs, summing to 5.0 min.", "r²SCAN relaxation, 2 runs (spin-polarised): 16 s (10 atoms, 192 k-points, 5 steps) and 28 s (20 atoms, 252 k-points, 4 steps) on 16 vCPUs (AMD EPYC).", "r²SCAN single point with band energies (10 atoms, 504 k-points, bands at 211 k-points, spin-polarised): 27 s on 16 vCPUs (AMD EPYC).", "Together these used 1.8 vCPU-hours."]}}